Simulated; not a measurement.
{"material": "a (110) superlattice of rutile TiO₂ and GeO₂, with 2 and 2 planes of cations in turn, stress-free", "wanted": "its permittivity, soft modes and gap, as a capacitor's dielectric", "series": ["a (110) superlattice of rutile TiO₂ and another oxide, with 2 and 2 planes of cations in turn, stress-free: that oxide changes", "a (110) superlattice of rutile TiO₂ and GeO₂, stress-free: the number of planes of each changes", "a (hkl) superlattice of rutile TiO₂ and GeO₂, with 2 and 2 planes of cations in turn, stress-free: the layers' plane changes"], "method": "Plane-wave PAW DFT in VASP 6.6.1 (a patched build, r10), at 0 K and without spin, in a neutral periodic cell, Ti₈Ge₈O₃₂. It has a cutoff of 600 eV, mostly the GW potentials, a correction for Pulay stress, and 6 k-points, moved a quarter of a step off Γ. The learned potential PET-MAD searched for distortions from 34 shaken starts, and PBEsol relaxed its lowest minimum. Each functional relaxed the atoms and the lattice itself, and went on downhill wherever a vibration at Γ was unstable, alone or with a strain, whose stiffness was taken from the learned potential. So only distortions with this cell's period were tried. Force constants are by central differences: along all 141 directions in PBEsol, and along the soft and polar ones (17 in r²SCAN+rVV10 and 18 in the LDA) in the others, with PBEsol's between the rest. Optical permittivities and Born charges are by perturbation theory, which VASP doesn't have for meta-GGAs. So each permittivity that is labelled r²SCAN+rVV10 has that functional's structure and forces, but PBEsol's optical part and Born charges on that structure. For fields of 1 MV/cm, the atoms are relaxed at fixed strain under the field's forces on their zero-field Born charges, with the symmetry that the field leaves. Gaps are on a finer mesh through Γ. A hybrid's is for the r²SCAN+rVV10 structure, as PBEsol's gap there plus the hybrid's change from it on a coarse mesh. The dielectric-dependent hybrid is PBE0 with its share of exact exchange set to 1 over PBEsol's mean optical permittivity there. In r²SCAN+rVV10 the force on an atom of Ge has a numerical ripple as it crosses the real-space grid. That was measured by sliding the whole crystal rigidly, at one k-point, and taken off the force constants, though some of it remains in the structure and in the values in a field. ", "definitions": "Permittivities are relative and at fixed strain, for one domain with classical ions at 0 K, and have no part from moving walls, hopping defects or carriers. a, b and c are the conventional axes of the ideal rutile structure, as this cell deforms them. Where it shears them, values along a, b and c are along the three perpendicular directions that lie nearest to them. A mean is a third of the trace. A numerical range is for every force constant being 0.1 eV/Å² stiffer or softer, and a permittivity is given as over a value where a direction that carries a dipole is too flat to resolve. The permittivity between two fields is the change in electric displacement over the change in field, each applied to the relaxed cell. An axis's soft mode is the lowest transverse vibration that gives at least a tenth of the ions' permittivity along it, or else the one that gives most. Where several give about a tenth, a slight change in the forces can change which that is. A negative frequency is an imaginary one. A polar distortion is one that allows a polarisation which the ions on their ideal sites wouldn't, and may be only a dopant's off-centring. Shifts are from the nearest ideal sites, less the anions' mean shift. Their polarisation has no part from the electrons, and includes that of the atoms that move around a dopant or vacancy, which isn't ferroelectricity. Space groups hold within 0.012 Å, and coordinations are Hoppe's effective ones. A cell's framework is the bonds of the cations on Ti's sites, up to 1.3 times each one's mean length. The cell counts as its phase while it keeps most of the ideal framework's bonds, gains few others, and keeps roughly its shape, so it may be tilted, distorted, or rebuilt around a dopant.", "known_errors": ["Against measurements, where the first method is judged by marks that were set beforehand. In these checks alone, a cell with any polar distortion counts as having a 1/ε of 0, since none of the measured crystals is ferroelectric.", "1/ε of rutile, anatase, SnO₂ and GeO₂ at room temperature, in r²SCAN+rVV10, PBEsol and the LDA: 7 values are off by a mean 27%, 31% and 21%, or with signs −23%, −31% and −19% (mark 20%). That misses.", "1/ε of rutile, titanates and BaZrO₃ under 50 K, in r²SCAN+rVV10, PBEsol and the LDA: 6 values are off by a mean 32%, 49% and 31%, or with signs −27%, −49% and −2.7% (mark 20%). That misses.", "1/ε between undoped oxides or their axes, in r²SCAN+rVV10, PBEsol and the LDA: 20 changes are off by 23%, 24% and 26% of their mean size (mark 50%); the sign is right in 20, 20 and 20 of 20 (mark 80%). That passes. Scored again afterwards, with each polar cell's own permittivity: 20 changes are off by 24%, 26% and 26% of their mean size; the sign is right in 20, 19 and 20 of 20.", "SrTiO₃'s permittivity between ±1 MV/cm at room temperature, from a fit that is probably extrapolated, and which of two directions in rutile a field lowers more, in r²SCAN+rVV10, PBEsol and the LDA: 1 value is off by 39%, 54% and 17%, or with signs 39%, 54% and 17% (mark 30%); the sign is right in 1, 1 and 1 of 1 (mark 100%). That misses.", "Undoped oxides' soft modes at room temperature, in r²SCAN+rVV10, PBEsol and the LDA: 11 values are off by a mean 17%, 27% and 15%, or with signs −14%, −27% and −9% (mark 15%). That misses.", "Undoped oxides' lattice constants at room temperature, in r²SCAN+rVV10, PBEsol and the LDA: 12 values are off by a mean 0.2%, 0.3% and 1.2%, or with signs −0.2%, −0.3% and −1.2% (mark 0.5%). That passes.", "Undoped oxides' optical permittivity, which for the first method is PBEsol's on its structure, in r²SCAN+rVV10, PBEsol and the LDA: 7 values are off by a mean 15%, 16% and 15%, or with signs 15%, 16% and 15% (mark 10%). That misses.", "Undoped oxides' gaps, mostly optical ones, in HSE06, the dielectric-dependent hybrid, r²SCAN+rVV10, PBEsol and the LDA: 18 values are off by a mean 8%, 6%, 29%, 42% and 40%, or with signs −2.6%, 3.0%, −29%, −42% and −40% (mark 10%); 11 changes are off by 38%, 20%, 38%, 48% and 43% of their mean size (mark 50%); the sign is right in 10, 11, 10, 9 and 10 of 11 (mark 80%). That passes.", "No superlattice has a check against measurements.", "Undoped rutile TiO₂ is much too soft here. Its permittivity in r²SCAN+rVV10 is about 270 along a and 440 along c, against a measured 90 and 167 at room temperature, and 115 and 251 at 4 K (Samara and Peercy). So it probably turns polar too readily with strain or dopants. In PBEsol even the stress-free crystal distorts, by its vibration at (½, ½, ¼), which the real one doesn't.", "A ferroelectric cell's permittivity is that of one frozen domain. So a dopant or strain that makes it more polar can lower it here, and yet raise it at room temperature, by bringing the Curie point nearer. No such permittivity has a check against measurements.", "A finer k-mesh moved a soft mode's force constant by up to 0.1 eV/Å² in rutile, anatase and SrTiO₃, which is about 3% of a permittivity of 100, and 30% of one of 1,000. Equivalent axes can differ by as much. Four cases were repeated whole on finer meshes, which moved their gaps by under 1%.", "In the first 63 repeats in Quantum ESPRESSO, with other potentials, PBEsol's 1/ε differed by a median 3%. Soft crystals differed more: KTaO₃'s permittivity was about 330 here and 2,500 there, and BaO's 109 and 75.", "The learned potential slightly favours polar forms. Of the first 135 cells that were searched again from another seed, two ended lower, by 1 and 4 meV per formula unit. "], "doubts": ["Some of these results are doubtful; see the notes after them."], "static_permittivity_normal_to_the_layers": {"r²SCAN+rVV10": 26.3, "LDA": 26.5}, "principal_static_permittivities": {"r²SCAN+rVV10": [26.3, 46.6, 132], "LDA": [26.5, 46.4, 137]}, "optical_permittivity_along_a_b_c": {"LDA": [5.66, 5.66, 6.75]}, "normal to the layers": {"static_permittivity's_numerical_range": {"r²SCAN+rVV10": [26.1, 26.5], "LDA": [26.3, 26.8]}, "permittivity_between_fields_of_±1_MV_per_cm": {"r²SCAN+rVV10": 26.3, "LDA": 26.5}, "polarisation_gained_in_each_field_uC_per_cm2": {"r²SCAN+rVV10": [2.24, 2.24], "LDA": [2.26, 2.26]}, "energy_stored_in_each_field_J_per_cm3": {"r²SCAN+rVV10": [1.13, 1.13], "LDA": [1.13, 1.13]}}, "soft_mode_along_a_b_c_per_cm": {"r²SCAN+rVV10": [196, 196, 75], "LDA": [192, 192, 75]}, "its_share_of_the_ions'_permittivity": {"r²SCAN+rVV10": [0.19, 0.19, 0.65], "LDA": [0.14, 0.14, 0.66]}, "gap_eV": {"r²SCAN+rVV10": 2.07, "LDA": 1.65, "HSE06": 3.35, "dielectric-dependent hybrid": 3.25}, "dielectric-dependent_hybrid's_share_of_exact_exchange": 0.165, "space_group": {"r²SCAN+rVV10": "Pmma", "PBEsol": "Pmma", "LDA": "Pmma"}, "a_b_c_A": {"r²SCAN+rVV10": [4.503, 4.503, 2.91], "LDA": [4.477, 4.477, 2.889]}, "angles_deg": {"r²SCAN+rVV10": [90.0, 90.0, 90.0], "LDA": [90.0, 90.0, 90.0]}, "volume_per_formula_unit_A3": {"r²SCAN+rVV10": 29.5, "LDA": 28.95}, "what_explains_them_in_r²SCAN+rVV10": {"by_element": {"Ti": {"shortest_bond_A": 1.915, "coordination": 6.0, "largest_shift_A": 0.04}, "Ge": {"shortest_bond_A": 1.887, "coordination": 6.0, "largest_shift_A": 0.05}, "O": {"largest_shift_A": 0.08}}, "framework's_bonds": {"ideal": 96, "lost": 0, "new": 0}, "valence_edge": {"elements'_shares": {"O": 0.99}}, "conduction_edge": {"elements'_shares": {"Ti": 0.81, "Ge": 0.11, "O": 0.09}}}, "changes": {"from": "rutile TiO₂, stress-free", "the gap, in eV": {"r²SCAN+rVV10": -0.14, "LDA": -0.19, "HSE06": -0.05, "dielectric-dependent hybrid": 0.25, "methods_agree_on_the_sign": "no"}}, "second_code": {"method": "PBEsol in Quantum ESPRESSO 7.5, with PseudoDojo's norm-conserving potentials at 100 Ry, on VASP's PBEsol structure and k-points. It has its own optical permittivity, Born charges and forces, with the ions free only along VASP's responses to fields. A negative inverse means that this structure is unstable there.", "1000_over_each_principal_static_permittivity": {"VASP": [2.1, 17.7, 33.3], "Quantum ESPRESSO": [3.2, 18.4, 33.3]}, "its_pressure_less_VASP's_GPa": -0.4}, "r²SCAN+rVV10_structure": {"cell_A": [[0.0, 0.0, 5.819], [4.504, -4.504, 0.0], [9.004, 9.004, 0.0]], "fractional_positions": {"Ti": "0.2500 0.5000 0.9972; 0.7500 0.5000 0.9972; 0.0000 0.0000 0.9968; 0.2500 0.0000 0.2528; 0.5000 0.0000 0.9968; 0.7500 0.0000 0.2528; 0.0000 0.5000 0.2532; 0.5000 0.5000 0.2532", "Ge": "0.2500 0.5000 0.5039; 0.7500 0.5000 0.5039; 0.0000 0.0000 0.5023; 0.2500 0.0000 0.7461; 0.5000 0.0000 0.5023; 0.7500 0.0000 0.7461; 0.0000 0.5000 0.7477; 0.5000 0.5000 0.7477", "O": "0.0000 0.5000 0.0968; 0.2500 0.1956 0.9973; 0.2500 0.8044 0.9973; 0.5000 0.5000 0.0968; 0.7500 0.1956 0.9973; 0.7500 0.8044 0.9973; 0.0000 0.0000 0.1532; 0.0000 0.0000 0.3537; 0.2500 0.3044 0.2527; 0.5000 0.0000 0.1532; 0.5000 0.0000 0.3537; 0.7500 0.3044 0.2527; 0.2500 0.6956 0.2527; 0.7500 0.6956 0.2527; 0.0000 0.5000 0.4084; 0.0000 0.5000 0.5983; 0.2500 0.1940 0.5030; 0.2500 0.8060 0.5030; 0.5000 0.5000 0.4084; 0.5000 0.5000 0.5983; 0.7500 0.1940 0.5030; 0.7500 0.8060 0.5030; 0.0000 0.0000 0.6517; 0.0000 0.0000 0.8416; 0.2500 0.3060 0.7470; 0.5000 0.0000 0.6517; 0.5000 0.0000 0.8416; 0.7500 0.3060 0.7470; 0.2500 0.6940 0.7470; 0.7500 0.6940 0.7470; 0.0000 0.5000 0.8963; 0.5000 0.5000 0.8963"}}, "notes_on_the_results": {"doubts": ["The two codes differ by over 25% on a principal 1/ε, since a mode so soft depends on the potentials."]}, "run_times": ["a search with the learned potential PET-MAD, 3 runs (24 to 48 atoms): 45 to 135 s each on 16 vCPUs (AMD EPYC, Intel Xeon).", "PBEsol permittivity and Born charges by perturbation theory in Quantum ESPRESSO (48 atoms): 2,898 s on 32 vCPUs (AMD EPYC).", "PBEsol forces on displaced atoms in Quantum ESPRESSO, 3 runs (48 atoms): 609 to 1,233 s each on 32 vCPUs (AMD EPYC)."]}